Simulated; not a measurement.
{"formula": "La2Ru2Ge2B", "space_group": "C2/m", "property": "optical response and colour of a metal", "method": {"name": "r²SCAN", "program": "dft", "known_error": "In our tests on 21 metals, its reflectance near 633 nm missed the measured one by 4 percentage points in the median, but by 19 to 28 in copper, TiN and AuAl₂, and in an earlier test by 38 in VN."}, "notes": ["The spectrum is that of independent particles, without local fields or spin–orbit coupling. The free electrons' damping isn't calculated, but taken as 0.1 eV. The transitions between bands are smeared by 0.1 eV, and their lifetimes, which would smooth peaks and dips, are left out.", "A reflectance is a flat surface's at normal incidence, and the colour is that of its mirror reflection in daylight. They and ε are means over polarisations. The film is free-standing and has that mean ε, and the sunlight is AM1.5G. The sphere is far smaller than the wavelength, and a value for a range is a mean over photon energy. The dip is the lowest clear local minimum from 390 to 750 nm, and its place is only rough.", "r²SCAN misplaces the f levels of La, so the transitions from or to them are unreliable.", "The lowest plasmon is taken as the first energy at which ε₁ rises through zero with an ε₂ under 2, or under 5 if that zero is sharp. The strongest peak of energy loss can lie far higher. Over 8 eV ε₁ often grazes zero, so the plasmon can be many eV wide, and another zero could have counted. Its energy hasn't been tested against measurement."], "structure": {"cell": {"a": 11.506, "b": 4.337, "c": 7.377, "beta": 130.08}, "sites": [["La", "4i", 0.4409, 0, 0.1814], ["Ru", "4i", 0.2025, 0, 0.3121], ["Ge", "4i", 0.1754, 0, 0.6178], ["B", "2a", 0, 0, 0]], "relaxed_in": "r²SCAN", "starting_structure": "a calculated one from the Alexandria database"}, "values": {"unscreened_plasma_energy_of_free_electrons_eV": 2.63, "least_unscreened_plasma_energy_over_polarisations_eV": 2.07, "polarisation_of_plasmon_and_onset": "in the direction in which the crystal conducts best", "lowest_plasmon_eV": 14.58, "interband_onset_eV": null, "reflectance_percent": {"450 nm": 43, "550 nm": 46, "633 nm": 45, "650 nm": 44}, "permittivity_at_633_nm": {"ε1": 9.1, "ε2": 17}, "dip_in_reflectance": {"wavelength_nm": 730, "reflectance_percent": 42}, "interband_ε2": {"0.5 eV": 30, "0.75 eV": 24, "1 eV": 18, "1.25 eV": 19, "1.5 eV": 16, "2 eV": 17, "3 eV": 13, "5 eV": 9.1}, "colour_CIELAB": {"L*": 73, "a*": -1, "b*": 3, "C*": 3}, "sunlight_absorbed_by_an_opaque_piece_percent": 53, "daylight_through_a_10_nm_film_percent": 28, "width_of_hyperbolic_range_eV": 0.0, "absorption_of_a_small_sphere_in_water_um2_per_um3": {"400 to 700 nm": 13, "700 to 1350 nm": 5.8}, "mean_interband_ε2_from_800_to_2500_nm": 21}, "ground_state": {"method": "r²SCAN", "program": "dft", "energy_above_hull_meV_per_atom": 0, "magnetic_order": "none"}, "notes_on_the_results": {"notes": ["The free electrons' plasma energy is 2.63 eV (2.9 along b, 2.8 perpendicular to the bc plane and 2.1 along c). The plasmon is given for light polarised in the direction in which the crystal conducts best. That polarisation's ε₁ first rises through zero at 0.52 eV, but with an ε₂ of 30 that is too damped to count as a plasmon. The lowest zero that is sharp, or has little loss, is the plasmon at 14.58 eV.", "Up to 8 eV, the mean ε₂ of the transitions between bands has a local peak of 30 at 0.5 eV. For light polarised in the direction in which the crystal conducts best, the ε₂ of the transitions between bands is already over 1 at 0.3 eV, the lowest energy that is looked at, so no onset is given. A clear window, in which it stays under 1 just above the plasmon, is looked for only where the plasmon lies under 5 eV.", "At 633 nm, by axis, ε is 6.5 + 21i along b, 8.7 + 11i at 20° from a and 12 + 17i at 60° from c. Depending on the polarisation, the reflectance runs from 37 to 51%, a contrast of 13 points by the unrounded values.", "The absorption of a small sphere of it in water has no strong, clear peak between 0.5 and 5 eV, but rises to 49 μm² per μm³ by 5 eV. The sphere's plasmon needs ε₁ near −3.5 and a small ε₂.", "From 4.67 eV to 5.91 eV, ε₁ is negative for one polarisation and positive for another, and that is the widest of several such stretches. But to count as hyperbolic it has to be larger in size than ε₂ in both, and no such range is 0.05 eV wide. Within that stretch it comes nearest at 5.32 eV, where ε is −2.4 + 8.8i nearly perpendicular to the bc plane and 1.8 + 8.3i at 5° from c."]}, "run_times": {"this_property": ["r²SCAN single point with independent-particle optics (7 atoms, 400 k-points, 118 bands, k·p interpolation between the k-points): 2.1 min on 4 vCPUs (AMD EPYC)."]}}